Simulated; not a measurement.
{"formula": "Ca3Ni2Si7", "space_group": "Cmmm", "property": "relaxed structure and formation energy", "method": {"name": "r²SCAN", "program": "dft", "known_error": "On alloys and other crystals with few anions or none in our tests, it missed measured formation enthalpies by 0.05 eV per atom and volumes by 1.5% on average. Its competing phases and elements may have used any of our builds. Put on one zero, their energies agreed within 0.13 meV per atom in nine of ten, but about one magnetic run in fifty ended in another state."}, "notes": ["A learned potential took the relaxation's first steps, and DFT finished it. No distortion of lower symmetry was looked for, except any that an order of spins or orbitals brings, so the crystal may be unstable against one.", "The hull is built from a list of measured and predicted phases of these elements, in the same method. Most of those were relaxed by a learned potential and then loosely by DFT, which in a few left the potential's cell as it was.", "In our tests the cohesive energies of 22 transition metals missed by 0.4 eV per atom on average, and a compound carries its elements' errors in proportion.", "The states at the Fermi level are averaged over about 0.1 eV.", "A label such as Ca1 counts that element's sites, in the structure's order.", "The formation energy is relative to fcc Ca, ferromagnetic fcc Ni and diamond Si.", "Our list of phases has no other structure of this formula, so none was compared."], "structure": {"cell": {"a": 3.969, "b": 24.815, "c": 4.13}, "sites": [["Ca", "2a", 0, 0, 0], ["Ca", "4j", 0, 0.3175, 0.5], ["Ni", "4i", 0, 0.1289, 0], ["Si", "2c", 0.5, 0, 0.5], ["Si", "4i", 0, 0.222, 0], ["Si", "4i", 0, 0.4139, 0], ["Si", "4j", 0, 0.086, 0.5]], "relaxed_in": "r²SCAN", "before_relaxation": {"source": "a calculated one from the Alexandria database", "space_group": "Cmmm", "cell": {"a": 4.012, "b": 24.863, "c": 4.136}, "sites": [["Ca", "2a", 0, 0, 0], ["Ca", "4j", 0, 0.3175, 0.5], ["Ni", "4i", 0, 0.1289, 0], ["Si", "2c", 0.5, 0, 0.5], ["Si", "4i", 0, 0.2225, 0], ["Si", "4i", 0, 0.4145, 0], ["Si", "4j", 0, 0.0851, 0.5]]}}, "values": {"formation_energy_eV_per_atom": -0.386, "energy_above_hull_meV_per_atom": 138, "cohesive_energy_eV_per_atom": 4.4, "band_gap_eV": 0.0, "states_at_fermi_level_per_eV_per_atom": 0.44, "unenhanced_sommerfeld_coefficient_mJ_per_K2_per_mol_of_atoms": 1.04, "density_g_per_cm3": 3.55, "volume_Å3_per_atom": 16.95, "magnetic_order": "none", "dimensions_of_bonding": 3, "is_polar": false, "nearest_neighbours_Å": {"Ni–Si": 2.25, "Ca–Si": 2.86}, "neighbours": {"Ca1": "12 Si (4 at 2.86, 4 at 2.92 and 4 at 2.97 Å)", "Ca2": "10 Si at 3.03 to 3.16 Å and 4 Ni at 3.16 Å", "Ni": "5 Si (2 at 2.25, 1 at 2.31 and 2 at 2.32 Å) and 5 Ca (4 at 3.16 and 1 at 3.20 Å)", "Si1": "4 Ca at 2.86 Å and 8 Si (4 at 2.91 and 4 at 2.97 Å) [cuboctahedron]", "Si2": "1 Ni at 2.31 Å, 2 Si at 2.42 Å and 6 Ca (4 at 3.03 and 2 at 3.14 Å)", "Si3 and Si4": "2 Ni at 2.25 to 2.32 Å (124 to 125° apart), 6 Si at 2.86 to 2.97 Å and 4 Ca at 2.92 to 3.16 Å"}, "shortest_distances_of_other_pairs_Å": {"Ca–Ca": 3.9, "Ni–Ni": 3.97}, "lowest_mixture_of_other_formulas": [{"formula": "Ca2Ni3Si6", "space_group": "Cmmm", "share_of_atoms": 0.611, "formation_energy_eV_per_atom": -0.566, "structure_is_from": "our own calculations"}, {"formula": "CaSi2", "space_group": "R-3m", "share_of_atoms": 0.292, "formation_energy_eV_per_atom": -0.431, "structure_is_from": "the Materials Project"}, {"formula": "Ca3Si4", "space_group": "P6_3/m", "share_of_atoms": 0.097, "formation_energy_eV_per_atom": -0.534, "structure_is_from": "the Materials Project"}], "energy_above_that_mixture_meV_per_atom": 138}, "notes_on_the_results": {"notes": ["No lower state came from starting with parallel or opposed spins."]}, "run_times": {"relaxation_and_ground_state": ["The learned potential PET-OMat, first guess at the structure, which DFT may not use (12 atoms): 8 s on 4 vCPUs (AMD EPYC).", "r²SCAN single point, 5 runs (12 atoms): from 17 s (243 k-points, light settings) to 19 s (60 k-points, spin-polarised) on 4 vCPUs (Intel Xeon), summing to 88 s.", "r²SCAN single point, 10 runs: from 8 s (12 atoms, 243 k-points, spin-polarised, light settings) to 27 s (24 atoms, 135 k-points, spin-polarised, light settings) on 16 vCPUs, summing to 2.7 min.", "r²SCAN relaxation (12 atoms, 200 k-points, 6 steps): 13 s on 16 vCPUs (Intel Xeon).", "r²SCAN single point with band energies (12 atoms, 240 k-points, bands at 254 k-points): 33 s on 16 vCPUs (Intel Xeon).", "Together these used 61 vCPU-minutes."]}}